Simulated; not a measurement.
{"formula": "La4Ni3O10", "space_group": "Cmce", "property": "plasma frequency and Fermi velocity", "method": {"name": "r²SCAN+U (U = 2.4 eV on Ni)", "program": "The DFT code and BoltzTraP2 26.3.1", "known_error": "In our tests on 28 metals, its plasma frequencies missed the measured ones by 13% in the median and were mostly too high, most of all in the magnets Fe and FeSn, at 1.7 and 2.6 times the measured."}, "notes": ["BoltzTraP2 interpolated the bands from 603 irreducible k-points. The sums over the Fermi surface are at 300 K, without spin–orbit coupling. The plasma frequency is Drude's, unscreened. All electrons are taken to have one mean free path λ, which isn't calculated. Correlations that make electrons heavier are left out.", "These figures depend on the U, and this method can leave a real Mott insulator metallic.", "These are the figures of the magnetic order that is given, and can change much with that order.", "The remaining notes are on the crystal's structure and ground state.", "r²SCAN+U can choose the wrong magnetic order, or give one to a crystal that really has none."], "caution": "Some of these results are doubtful; see the notes after them.", "structure": {"cell": {"a": 5.423, "b": 27.914, "c": 5.519}, "sites": [["La", "8f", 0, 0.0678, 0.4983], ["La", "8f", 0, 0.1989, 0.4891], ["Ni", "4a", 0, 0, 0], ["Ni", "8f", 0, 0.1388, 0.9979], ["O", "8e", 0.25, 0.0101, 0.25], ["O", "8e", 0.25, 0.1323, 0.25], ["O", "8e", 0.25, 0.3533, 0.25], ["O", "8f", 0, 0.0675, 0.9359], ["O", "8f", 0, 0.2165, 0.0443]], "relaxed_in": "r²SCAN+U (U = 2.4 eV on Ni)", "starting_structure": "a measured one from the Crystallography Open Database"}, "values": {"plasma_frequency_eV": 2.07, "rms_fermi_velocity_1e5_m_per_s": 4.08, "resistivity_times_mean_free_path_1e-16_ohm_m2": 59.1, "lowest_plasma_frequency_eV": 0.18, "highest_plasma_frequency_eV": 2.76, "resistivity_times_mean_free_path_along_best_axis_1e-16_ohm_m2": 35.3, "resistivity_times_mean_free_path_along_worst_axis_1e-16_ohm_m2": null, "spin_polarisation_of_current_percent": 100}, "ground_state": {"method": "r²SCAN+U", "program": "dft", "energy_above_hull_meV_per_atom": 0, "magnetic_order": "ferromagnetic", "kind_of_order_is_decided_in_this_method": false}, "notes_on_the_results": {"notes": ["The plasma frequency is 2.76 eV along a, 2.28 along c and 0.18 along b, with a root mean square of 2.07.", "The resistivity times λ is 35.3 × 10⁻¹⁶ Ω m² along a, 45.7 along c and 1900 along b, with a harmonic mean of 59.1. A product of over 999 isn't given as a value, since it is only rough, and the k-mesh's noise can make it far too low.", "The mean plasma frequency is 2.07 eV for the majority spin and 0.00 eV for the minority spin, which add in squares. In these sums the two spins have 0.12 and 0.00 states per eV and atom. With one relaxation time, the current's spin polarisation is 100%, in favour of the majority spin.", "A plasma frequency under 0.2 eV may be mostly the k-mesh's noise.", "The remaining notes are on the crystal's structure and ground state.", "The magnetic order is undecided, since the lowest states are too close to rank with confidence.", "The crystal comes out as a metal with its U, which suits insulators: a U favours moments, and an order of charges or orbitals that would open a gap can be missed."]}, "run_times": {"this_property": ["r²SCAN+U single point with band energies, 12 runs (34 atoms, 240 k-points, spin-polarised): from 87 s (bands at 50 k-points) to 3.8 min (bands at 258 k-points) on 16 vCPUs (AMD EPYC), summing to 28 min.", "BoltzTraP2, band interpolation and Boltzmann transport, 4 runs (34 atoms): from 2 s (8 bands, 258 irreducible k-points) to 4 s (8 bands, 603 irreducible k-points) on 4 vCPUs (AMD EPYC), summing to 12 s.", "Together these used 7.4 vCPU-hours."]}}